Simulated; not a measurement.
{"material": "amorphous P₀.₉Er₀.₁O₂.₄ on Si", "family": "amorphous insulators on silicon, germanium and other cubic channels", "design": {"channel": "Si", "host": "P", "guest": "Er", "share": 0.1, "nitrogen": 0}, "what": "one periodic stack of amorphous P₀.₉Er₀.₁O₂.₄ and Si(001), with two interfaces", "formula": "Er4O102P32Si88", "method": "A stack is periodic, with two abrupt interfaces on Si(001), and has no native oxide, interlayer, hydrogen or fixed charge. The insulator has just enough extra anions to take the electrons of the faces' cut bonds. The insulator was melted and quenched between the faces by the learned potential PET-MAD, with every mass set to 25 u, under restraints that keep the channel whole, its back bonds free of anions, the anions apart and the film unpolarised. Then r²SCAN relaxed it for up to about eight steps at one k-point, with the channel's inner planes held, and lined up the two sides by the potentials at their atoms. The insulator's edges are medians over 6 cells of the glass alone, which PET-MAD quenched and r²SCAN relaxed. They are from PBE0 with 1/ε∞ of exact exchange, in one snapshot of PET-MAD's zero-point and 300 K vibrations. The channel's edges are HSE06's at r²SCAN's lattice, with the valence edge raised as spin–orbit coupling raises r²SCAN's. The code is our DFT code, but for the channel's lattice and spin–orbit shift and the glass's ε∞, which are VASP's.", "check_against_measurements": {"summary": "This method failed its check, against internal photoemission from one group on 12 channels and photoemission from seven groups on silicon. Between channels, a change in the insulator's conduction edge over the channel's valence edge was 0.68 eV off (root mean square), where 0.5 was allowed and predicting no change gives 0.70. A change of insulator was 0.69 eV off for electrons, against 0.64, and 0.87 for holes, against 0.92. Without silica, both were about twice as far off as predicting no change. Against internal photoemission, the conduction edges of insulators other than silica lay 0.5 eV too low on silicon, on average, and 0.5 eV too high on germanium. Barriers for holes were 0.7 eV too high on average, and Al₂O₃'s and HfO₂'s on silicon 0.9 to 2.3 eV too high. Nine of the alloy channels weren't compared, SiGe among them. The channel's gap, which the barrier for electrons subtracts, is unchecked, as are the density, the permittivity and the bonds.", "properties": {}}, "known_limit": "Where our DFT code holds a lanthanide's 4f shell in the core, it uses pslibrary's PAW files with an added f projector. That projector was set by agreement with VASP, so a repeat in VASP isn't wholly independent.", "caveats": ["The potential feels no long-range field, and it sets where the ions near the interface end up, and so the interface's dipole. Melting eight pairs again in r²SCAN moved their mean barriers by up to 0.7 eV, and the standard errors leave that out.", "A stack has a gap if r²SCAN gives it over 0.3 eV at its one k-point. The others are averaged in, and the mean is unsound if they are the majority.", "The learned potential treated Er as Y. DFT has Er with its 4f shell in the core, so the edges leave out any 4f levels.", "By our own rule, a cell is partly crystallised if its cations' strongest Bragg peak is over half a perfect crystal's. Glassy ones have 0.15 to 0.4 of it, and some lie between.", "The hybrid's gaps of these glasses can miss those of real films by about 2 eV either way. Silica's is 9.9 eV against a measured 8.9 (Afanas'ev and Stesmans, 2000)."], "this_stack": {"electron_barrier_ev": null, "hole_barrier_ev": null, "r2scan_gap_at_one_k_point_ev": 0.1}, "mean_of_all_stacks": {"electron_barrier_ev": null, "hole_barrier_ev": null, "percent_with_a_gap": 20.0}, "partly_crystallised": false, "strongest_bragg_peak_of_the_cations": 0.196, "mean_atom_of_the_channel_faces": {"bonds_to_insulator_anions": 2.375, "bonds_to_insulator_cations": 0.0, "bonds_along_the_face": 0.0, "share_with_under_four_bonds": 0.0}, "largest_force_left_ev_angstrom": 0.237, "quench_ps": 14.1, "structure_from_learned_potential": {"lattice_angstrom": [[10.88, 0.0, 0.0], [0.0, 10.88, 0.0], [0.0, 0.0, 33.903]], "sites_fractional": [["Si", 0.005, 0.0137, 0.4003], ["Si", 0.2993, 0.2904, 0.4007], ["Si", 0.0078, 0.4448, 0.4172], ["Si", 0.265, 0.7983, 0.3984], ["Si", 0.487, 0.9867, 0.3989], ["Si", 0.7677, 0.2849, 0.399], ["Si", 0.5232, 0.493, 0.4165], ["Si", 0.7366, 0.7072, 0.4013], ["Si", 0.128, 0.371, 0.364], ["Si", 0.3844, 0.1334, 0.3602], ["Si", 0.1244, 0.8926, 0.3575], ["Si", 0.3525, 0.6491, 0.3561], ["Si", 0.6215, 0.3914, 0.3609], ["Si", 0.8705, 0.1307, 0.3613], ["Si", 0.6329, 0.8683, 0.3635], ["Si", 0.8929, 0.6142, 0.3633], ["Si", 0.0028, 0.2496, 0.3218], ["Si", 0.2566, 0.0107, 0.3198], ["Si", 0.0006, 0.7514, 0.3221], ["Si", 0.2449, 0.4993, 0.3219], ["Si", 0.5078, 0.2567, 0.3207], ["Si", 0.7495, 0.9992, 0.322], ["Si", 0.5041, 0.7521, 0.3213], ["Si", 0.7571, 0.5066, 0.3215], ["Si", 0.125, 0.125, 0.2808], ["Si", 0.375, 0.375, 0.2808], ["Si", 0.125, 0.625, 0.2808], ["Si", 0.375, 0.875, 0.2808], ["Si", 0.625, 0.125, 0.2808], ["Si", 0.875, 0.375, 0.2808], ["Si", 0.625, 0.625, 0.2808], ["Si", 0.875, 0.875, 0.2808], ["Si", 0.0, 0.0, 0.2407], ["Si", 0.25, 0.25, 0.2407], ["Si", 0.0, 0.5, 0.2407], ["Si", 0.25, 0.75, 0.2407], ["Si", 0.5, 0.0, 0.2407], ["Si", 0.75, 0.25, 0.2407], ["Si", 0.5, 0.5, 0.2407], ["Si", 0.75, 0.75, 0.2407], ["Si", 0.125, 0.375, 0.2006], ["Si", 0.375, 0.125, 0.2006], ["Si", 0.125, 0.875, 0.2006], ["Si", 0.375, 0.625, 0.2006], ["Si", 0.625, 0.375, 0.2006], ["Si", 0.875, 0.125, 0.2006], ["Si", 0.625, 0.875, 0.2006], ["Si", 0.875, 0.625, 0.2006], ["Si", 0.0, 0.25, 0.1605], ["Si", 0.25, 0.0, 0.1605], ["Si", 0.0, 0.75, 0.1605], ["Si", 0.25, 0.5, 0.1605], ["Si", 0.5, 0.25, 0.1605], ["Si", 0.75, 0.0, 0.1605], ["Si", 0.5, 0.75, 0.1605], ["Si", 0.75, 0.5, 0.1605], ["Si", 0.125, 0.125, 0.1203], ["Si", 0.375, 0.375, 0.1203], ["Si", 0.125, 0.625, 0.1203], ["Si", 0.375, 0.875, 0.1203], ["Si", 0.625, 0.125, 0.1203], ["Si", 0.875, 0.375, 0.1203], ["Si", 0.625, 0.625, 0.1203], ["Si", 0.875, 0.875, 0.1203], ["Si", 0.0002, 0.001, 0.0787], ["Si", 0.2601, 0.2432, 0.0807], ["Si", 0.0018, 0.4994, 0.0806], ["Si", 0.2489, 0.7476, 0.0806], ["Si", 0.5093, 0.9925, 0.0806], ["Si", 0.7488, 0.2549, 0.08], ["Si", 0.4987, 0.4967, 0.0811], ["Si", 0.7546, 0.7499, 0.0789], ["Si", 0.177, 0.4143, 0.0495], ["Si", 0.3837, 0.1153, 0.0415], ["Si", 0.1223, 0.8686, 0.0389], ["Si", 0.3564, 0.6016, 0.0433], ["Si", 0.6164, 0.3707, 0.0391], ["Si", 0.885, 0.1424, 0.0405], ["Si", 0.631, 0.8715, 0.0368], ["Si", 0.8737, 0.6166, 0.0387], ["Si", 0.9837, 0.265, 0.9891], ["Si", 0.2831, 0.9641, 0.0047], ["Si", 0.0271, 0.7124, 0.0003], ["Si", 0.1605, 0.4674, 0.9851], ["Si", 0.5184, 0.2184, 0.9994], ["Si", 0.7407, 0.0297, 0.9992], ["Si", 0.4877, 0.7349, 0.002], ["Si", 0.7099, 0.525, 0.002], ["O", 0.7676, 0.4641, 0.961], ["P", 0.3573, 0.1437, 0.7695], ["O", 0.4708, 0.4889, 0.5947], ["O", 0.1007, 0.2108, 0.6143], ["O", 0.3061, 0.2672, 0.586], ["O", 0.656, 0.1096, 0.502], ["P", 0.1796, 0.5611, 0.7906], ["P", 0.9729, 0.0519, 0.702], ["O", 0.7796, 0.3632, 0.841], ["O", 0.0348, 0.6992, 0.8909], ["O", 0.3152, 0.9583, 0.6757], ["O", 0.0981, 0.5446, 0.7571], ["O", 0.0933, 0.5677, 0.4307], ["O", 0.4488, 0.3562, 0.5171], ["P", 0.383, 0.8548, 0.8644], ["O", 0.4948, 0.4757, 0.9462], ["P", 0.9929, 0.2674, 0.6394], ["O", 0.2568, 0.8787, 0.8752], ["O", 0.6263, 0.1197, 0.9867], ["O", 0.8724, 0.1032, 0.8942], ["O", 0.4298, 0.9329, 0.8279], ["P", 0.0633, 0.5823, 0.8654], ["P", 0.1755, 0.1304, 0.4591], ["O", 0.9631, 0.1834, 0.6741], ["O", 0.0952, 0.1726, 0.9736], ["O", 0.6157, 0.0719, 0.8462], ["O", 0.8932, 0.7809, 0.6321], ["O", 0.4058, 0.5722, 0.7313], ["O", 0.4193, 0.7879, 0.4822], ["O", 0.2695, 0.0603, 0.6137], ["O", 0.5382, 0.06, 0.4381], ["O", 0.2713, 0.4231, 0.9576], ["O", 0.1997, 0.8842, 0.5458], ["O", 0.0294, 0.4005, 0.9741], ["P", 0.5388, 0.6445, 0.852], ["O", 0.9362, 0.5229, 0.8523], ["P", 0.9659, 0.6855, 0.6135], ["O", 0.5033, 0.3136, 0.6427], ["O", 0.2516, 0.8329, 0.6184], ["O", 0.2792, 0.6686, 0.5668], ["P", 0.5471, 0.4393, 0.5027], ["O", 0.0919, 0.9683, 0.6539], ["P", 0.1384, 0.6579, 0.4644], ["O", 0.251, 0.0165, 0.9584], ["O", 0.0775, 0.1252, 0.4236], ["O", 0.2357, 0.0137, 0.4658], ["O", 0.2721, 0.2392, 0.6619], ["O", 0.3959, 0.3999, 0.4071], ["P", 0.2478, 0.2058, 0.6199], ["O", 0.7844, 0.7668, 0.4436], ["O", 0.1908, 0.765, 0.4386], ["O", 0.9396, 0.3286, 0.523], ["O", 0.3799, 0.887, 0.4077], ["O", 0.4084, 0.7155, 0.8519], ["P", 0.4032, 0.6572, 0.4767], ["O", 0.6837, 0.4357, 0.6148], ["O", 0.8338, 0.9957, 0.9611], ["P", 0.6802, 0.3048, 0.8063], ["P", 0.9056, 0.3803, 0.8597], ["P", 0.8989, 0.0021, 0.9206], ["O", 0.4301, 0.2587, 0.9623], ["O", 0.2329, 0.5033, 0.673], ["P", 0.7803, 0.3443, 0.9365], ["O", 0.4657, 0.7306, 0.952], ["O", 0.7521, 0.9925, 0.443], ["P", 0.8456, 0.8853, 0.4634], ["P", 0.6243, 0.7749, 0.7821], ["O", 0.8868, 0.8704, 0.9003], ["P", 0.0578, 0.3277, 0.501], ["P", 0.1284, 0.4972, 0.6447], ["O", 0.6287, 0.7305, 0.8275], ["O", 0.6286, 0.9186, 0.7895], ["O", 0.6708, 0.2879, 0.9205], ["O", 0.1013, 0.1851, 0.4949], ["Er", 0.3945, 0.3894, 0.6905], ["O", 0.3679, 0.3437, 0.8968], ["P", 0.662, 0.0954, 0.4597], ["O", 0.3199, 0.7979, 0.726], ["P", 0.9166, 0.7375, 0.917], ["P", 0.4013, 0.3825, 0.9383], ["P", 0.56, 0.7829, 0.9236], ["O", 0.3809, 0.8553, 0.0025], ["P", 0.2184, 0.9527, 0.6397], ["O", 0.8538, 0.9916, 0.6991], ["O", 0.2601, 0.239, 0.4447], ["O", 0.1415, 0.491, 0.8856], ["O", 0.3064, 0.0212, 0.7471], ["O", 0.5725, 0.4256, 0.4573], ["O", 0.0679, 0.739, 0.5847], ["O", 0.8544, 0.2542, 0.9643], ["O", 0.4853, 0.879, 0.8964], ["O", 0.7522, 0.2669, 0.7723], ["O", 0.2831, 0.1664, 0.8061], ["O", 0.4832, 0.7502, 0.7736], ["O", 0.0369, 0.3633, 0.4567], ["Er", 0.3119, 0.4616, 0.5597], ["O", 0.9556, 0.9125, 0.4323], ["O", 0.3773, 0.2471, 0.742], ["O", 0.8642, 0.3927, 0.4122], ["O", 0.5286, 0.5185, 0.8389], ["O", 0.2433, 0.4547, 0.8102], ["O", 0.7083, 0.2135, 0.4374], ["O", 0.2637, 0.605, 0.4833], ["O", 0.2782, 0.6721, 0.7841], ["O", 0.6676, 0.449, 0.5231], ["O", 0.0424, 0.9923, 0.9328], ["O", 0.1626, 0.3976, 0.5176], ["O", 0.5079, 0.9378, 0.7176], ["O", 0.5298, 0.5193, 0.6657], ["O", 0.4287, 0.6064, 0.4341], ["P", 0.5514, 0.4407, 0.6286], ["O", 0.1562, 0.4672, 0.6027], ["O", 0.6391, 0.6014, 0.4113], ["P", 0.375, 0.9326, 0.7158], ["O", 0.0437, 0.6873, 0.493], ["O", 0.1332, 0.6152, 0.9848], ["O", 0.9698, 0.7664, 0.9582], ["O", 0.0503, 0.6173, 0.648], ["O", 0.0101, 0.3034, 0.8468], ["O", 0.6668, 0.8439, 0.9401], ["P", 0.2019, 0.7807, 0.5731], ["Er", 0.2227, 0.3056, 0.8547], ["Er", 0.8139, 0.4232, 0.5691], ["O", 0.8909, 0.2881, 0.6117], ["O", 0.6139, 0.636, 0.9988], ["O", 0.1782, 0.1601, 0.9034], ["O", 0.0379, 0.3891, 0.6602], ["O", 0.1137, 0.6392, 0.8271], ["O", 0.9082, 0.5826, 0.5898], ["P", 0.3748, 0.6873, 0.7504], ["O", 0.8863, 0.3784, 0.9054], ["O", 0.4927, 0.0985, 0.7829], ["O", 0.8204, 0.647, 0.913], ["P", 0.1463, 0.091, 0.9393], ["P", 0.5485, 0.0113, 0.8148], ["O", 0.7165, 0.7229, 0.7565], ["O", 0.5874, 0.6709, 0.8945], ["O", 0.4805, 0.5764, 0.506]]}, "structure_after_r2scan": {"lattice_angstrom": [[10.88, 0.0, 0.0], [0.0, 10.88, 0.0], [0.0, 0.0, 33.903]], "sites_fractional": [["Si", 0.9994, 0.0027, 0.4], ["Si", 0.2929, 0.2816, 0.4009], ["Si", 0.0061, 0.4177, 0.4213], ["Si", 0.2681, 0.7871, 0.3991], ["Si", 0.482, 0.9818, 0.4003], ["Si", 0.7653, 0.2857, 0.3985], ["Si", 0.5094, 0.4898, 0.4179], ["Si", 0.7182, 0.7106, 0.4044], ["Si", 0.1235, 0.3659, 0.3645], ["Si", 0.3809, 0.127, 0.3607], ["Si", 0.1271, 0.8875, 0.3585], ["Si", 0.3557, 0.6423, 0.356], ["Si", 0.6144, 0.3883, 0.3615], ["Si", 0.8698, 0.1288, 0.3617], ["Si", 0.6281, 0.869, 0.363], ["Si", 0.8632, 0.6372, 0.3588], ["Si", 0.0003, 0.2472, 0.3216], ["Si", 0.2542, 0.0073, 0.3197], ["Si", 0.003, 0.7523, 0.3217], ["Si", 0.2427, 0.4956, 0.3224], ["Si", 0.5038, 0.2526, 0.3211], ["Si", 0.7487, 0.9986, 0.3221], ["Si", 0.5031, 0.7505, 0.3208], ["Si", 0.7488, 0.5002, 0.3211], ["Si", 0.125, 0.125, 0.2808], ["Si", 0.375, 0.375, 0.2808], ["Si", 0.125, 0.625, 0.2808], ["Si", 0.375, 0.875, 0.2808], ["Si", 0.625, 0.125, 0.2808], ["Si", 0.875, 0.375, 0.2808], ["Si", 0.625, 0.625, 0.2808], ["Si", 0.875, 0.875, 0.2808], ["Si", 0.0, 0.0, 0.2407], ["Si", 0.25, 0.25, 0.2407], ["Si", 0.0, 0.5, 0.2407], ["Si", 0.25, 0.75, 0.2407], ["Si", 0.5, 0.0, 0.2407], ["Si", 0.75, 0.25, 0.2407], ["Si", 0.5, 0.5, 0.2407], ["Si", 0.75, 0.75, 0.2407], ["Si", 0.125, 0.375, 0.2006], ["Si", 0.375, 0.125, 0.2006], ["Si", 0.125, 0.875, 0.2006], ["Si", 0.375, 0.625, 0.2006], ["Si", 0.625, 0.375, 0.2006], ["Si", 0.875, 0.125, 0.2006], ["Si", 0.625, 0.875, 0.2006], ["Si", 0.875, 0.625, 0.2006], ["Si", 0.0, 0.25, 0.1605], ["Si", 0.25, 0.0, 0.1605], ["Si", 0.0, 0.75, 0.1605], ["Si", 0.25, 0.5, 0.1605], ["Si", 0.5, 0.25, 0.1605], ["Si", 0.75, 0.0, 0.1605], ["Si", 0.5, 0.75, 0.1605], ["Si", 0.75, 0.5, 0.1605], ["Si", 0.125, 0.125, 0.1203], ["Si", 0.375, 0.375, 0.1203], ["Si", 0.125, 0.625, 0.1203], ["Si", 0.375, 0.875, 0.1203], ["Si", 0.625, 0.125, 0.1203], ["Si", 0.875, 0.375, 0.1203], ["Si", 0.625, 0.625, 0.1203], ["Si", 0.875, 0.875, 0.1203], ["Si", 0.9991, 0.9961, 0.0781], ["Si", 0.2556, 0.2501, 0.0797], ["Si", 0.0063, 0.4992, 0.0802], ["Si", 0.247, 0.7491, 0.0813], ["Si", 0.505, 0.9935, 0.0802], ["Si", 0.746, 0.2531, 0.08], ["Si", 0.5002, 0.495, 0.0816], ["Si", 0.7529, 0.749, 0.0787], ["Si", 0.1952, 0.4354, 0.0492], ["Si", 0.3706, 0.1113, 0.0415], ["Si", 0.1146, 0.8572, 0.0372], ["Si", 0.3536, 0.6002, 0.0454], ["Si", 0.6082, 0.3617, 0.0386], ["Si", 0.8669, 0.1247, 0.041], ["Si", 0.6189, 0.8617, 0.0369], ["Si", 0.8671, 0.6088, 0.039], ["Si", 0.9509, 0.2395, 0.989], ["Si", 0.2726, 0.9574, 0.004], ["Si", 0.0167, 0.697, 0.9984], ["Si", 0.1371, 0.4455, 0.9859], ["Si", 0.5054, 0.209, 0.9987], ["Si", 0.7237, 0.0175, 0.9991], ["Si", 0.478, 0.7263, 0.0015], ["Si", 0.7014, 0.5168, 0.0028], ["O", 0.7538, 0.4569, 0.961], ["P", 0.34, 0.1255, 0.7687], ["O", 0.443, 0.4401, 0.5922], ["O", 0.0657, 0.1668, 0.6139], ["O", 0.2661, 0.2261, 0.5816], ["O", 0.6516, 0.1132, 0.5019], ["P", 0.1604, 0.5463, 0.7912], ["P", 0.9748, 0.0373, 0.7059], ["O", 0.771, 0.3523, 0.8383], ["O", 0.0197, 0.6892, 0.8911], ["O", 0.2763, 0.9388, 0.6783], ["O", 0.0753, 0.5369, 0.7586], ["O", 0.0744, 0.5431, 0.4364], ["O", 0.4101, 0.3496, 0.5118], ["P", 0.3657, 0.8417, 0.8625], ["O", 0.4364, 0.4754, 0.9503], ["P", 0.9547, 0.2213, 0.6378], ["O", 0.2393, 0.8692, 0.8719], ["O", 0.6126, 0.1103, 0.985], ["O", 0.8514, 0.0896, 0.8942], ["O", 0.4173, 0.915, 0.8255], ["P", 0.0512, 0.5722, 0.8661], ["P", 0.1738, 0.1166, 0.4595], ["O", 0.9143, 0.1321, 0.6702], ["O", 0.0643, 0.1566, 0.9703], ["O", 0.612, 0.046, 0.8413], ["O", 0.8358, 0.7152, 0.6261], ["O", 0.375, 0.5458, 0.7279], ["O", 0.3995, 0.7777, 0.4855], ["O", 0.2387, 0.0234, 0.6138], ["O", 0.5378, 0.0596, 0.4378], ["O", 0.2262, 0.3754, 0.955], ["O", 0.1814, 0.8429, 0.5501], ["O", 0.0018, 0.3785, 0.9849], ["P", 0.5215, 0.6316, 0.8512], ["O", 0.9248, 0.5123, 0.852], ["P", 0.9296, 0.6351, 0.6102], ["O", 0.4821, 0.2821, 0.6449], ["O", 0.2261, 0.7953, 0.6226], ["O", 0.2457, 0.6242, 0.5722], ["P", 0.5204, 0.4249, 0.5029], ["O", 0.0585, 0.9308, 0.6533], ["P", 0.1265, 0.6461, 0.4656], ["O", 0.2329, 0.0095, 0.9582], ["O", 0.0713, 0.1078, 0.4258], ["O", 0.2432, 0.0039, 0.4639], ["O", 0.2435, 0.2129, 0.658], ["O", 0.3864, 0.3946, 0.4061], ["P", 0.2138, 0.1688, 0.6174], ["O", 0.7651, 0.7675, 0.4466], ["O", 0.1824, 0.7385, 0.435], ["O", 0.9199, 0.2849, 0.5252], ["O", 0.3822, 0.8754, 0.4107], ["O", 0.391, 0.7016, 0.8514], ["P", 0.3875, 0.6468, 0.48], ["O", 0.6579, 0.4101, 0.6152], ["O", 0.8211, 0.9836, 0.9618], ["P", 0.7184, 0.2738, 0.798], ["P", 0.894, 0.3706, 0.8597], ["P", 0.8813, 0.9882, 0.9201], ["O", 0.4172, 0.2472, 0.9613], ["O", 0.1877, 0.4635, 0.6763], ["P", 0.7578, 0.3392, 0.9352], ["O", 0.4525, 0.7198, 0.9517], ["O", 0.7524, 0.9966, 0.443], ["P", 0.8394, 0.8846, 0.4637], ["P", 0.6098, 0.7526, 0.7798], ["O", 0.8664, 0.8569, 0.9], ["P", 0.0366, 0.2968, 0.503], ["P", 0.0888, 0.4515, 0.6461], ["O", 0.6088, 0.7194, 0.8261], ["O", 0.6059, 0.8976, 0.7833], ["O", 0.6445, 0.2971, 0.9175], ["O", 0.1002, 0.1625, 0.4967], ["Er", 0.3583, 0.363, 0.6885], ["O", 0.3489, 0.3293, 0.896], ["P", 0.661, 0.0978, 0.4597], ["O", 0.3013, 0.7752, 0.7258], ["P", 0.9004, 0.7258, 0.9169], ["P", 0.3664, 0.3662, 0.9386], ["P", 0.5434, 0.7733, 0.9224], ["O", 0.3754, 0.8535, 0.0005], ["P", 0.1873, 0.9186, 0.6411], ["O", 0.8717, 0.9617, 0.7186], ["O", 0.2485, 0.2325, 0.4447], ["O", 0.1283, 0.4803, 0.8863], ["O", 0.2893, 0.9983, 0.7492], ["O", 0.5589, 0.4198, 0.458], ["O", 0.037, 0.71, 0.5891], ["O", 0.8259, 0.2419, 0.9618], ["O", 0.4656, 0.8667, 0.8953], ["O", 0.8234, 0.2318, 0.7751], ["O", 0.2686, 0.1543, 0.8053], ["O", 0.4722, 0.718, 0.7693], ["O", 0.0053, 0.3241, 0.4581], ["Er", 0.2778, 0.4246, 0.5614], ["O", 0.9421, 0.8953, 0.4283], ["O", 0.3551, 0.2229, 0.7385], ["O", 0.8597, 0.4024, 0.4088], ["O", 0.5139, 0.5054, 0.8386], ["O", 0.2184, 0.4353, 0.8101], ["O", 0.7075, 0.2167, 0.4374], ["O", 0.2477, 0.5924, 0.486], ["O", 0.2676, 0.6485, 0.7843], ["O", 0.6367, 0.4151, 0.5256], ["O", 0.0266, 0.9749, 0.9299], ["O", 0.1316, 0.3845, 0.5165], ["O", 0.4836, 0.9211, 0.7137], ["O", 0.4904, 0.4935, 0.6623], ["O", 0.4128, 0.5979, 0.437], ["P", 0.524, 0.4075, 0.6279], ["O", 0.1282, 0.4199, 0.6052], ["O", 0.6222, 0.6014, 0.4114], ["P", 0.3514, 0.9116, 0.7157], ["O", 0.0311, 0.6923, 0.4914], ["O", 0.1095, 0.5928, 0.979], ["O", 0.9541, 0.7575, 0.958], ["O", 0.0044, 0.5673, 0.6467], ["O", 0.999, 0.2919, 0.8485], ["O", 0.6499, 0.8369, 0.9382], ["P", 0.1748, 0.741, 0.5778], ["Er", 0.206, 0.2892, 0.8542], ["Er", 0.7822, 0.3805, 0.5689], ["O", 0.8553, 0.2452, 0.6092], ["O", 0.6036, 0.6254, 0.997], ["O", 0.1605, 0.146, 0.9019], ["O", 0.9994, 0.34, 0.6604], ["O", 0.1035, 0.6291, 0.8281], ["O", 0.8958, 0.5318, 0.5817], ["P", 0.3563, 0.6613, 0.7486], ["O", 0.8679, 0.3697, 0.9049], ["O", 0.4777, 0.0851, 0.7814], ["O", 0.8061, 0.6334, 0.9133], ["P", 0.1261, 0.0772, 0.9377], ["P", 0.5355, 0.9913, 0.8111], ["O", 0.707, 0.6998, 0.7569], ["O", 0.571, 0.6607, 0.8935], ["O", 0.47, 0.5672, 0.5079]]}, "definitions": "The barrier for holes is the channel's valence edge less the insulator's, and that for electrons is the insulator's conduction edge less the channel's. By our own rule, the glass's valence edge passes over one filled level for every 20 anions, which in oxides usually puts it 0.2 to 0.7 eV under the highest, and with nitrogen can put it further. Its conduction edge passes over up to as many empty levels that are spread over fewer than ten atoms.", "notes_on_the_results": {"why_null": "Most of this design's stacks have no gap, so charge can cross their interfaces and pin the line-up. The mean barriers are left null, as are those of each stack with no gap."}, "run_times": ["r²SCAN and HSE06 on the channel's crystal in our DFT code (8 atoms): 26 s on 16 vCPUs (Intel Xeon).", "melt, quench and vibrations of the glass with PET-MAD, 6 runs (109 atoms): 1,212 to 2,873 s each on 4 vCPUs (AMD EPYC, Intel Xeon).", "r²SCAN relaxation of the glass in our DFT code, 6 runs (109 atoms): 379 to 1,622 s each on 16 vCPUs (AMD EPYC, Intel Xeon).", "levels of the glass in our DFT code, once with HSE06 and twice with dielectric-dependent PBE0, 6 runs (109 atoms): 255 to 710 s each on 16 vCPUs (AMD EPYC, Intel Xeon).", "melt and quench of the insulator on the channel with PET-MAD, 10 runs (226 atoms): 521 to 1,642 s each on 16 vCPUs (AMD EPYC, Intel Xeon).", "r²SCAN relaxation of the stack in our DFT code, 10 runs (226 atoms): 182 to 463 s each on 16 vCPUs (AMD EPYC, Intel Xeon)."]}